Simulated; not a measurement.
{"formula": "Pd8ZnAs2", "space_group": "Cm", "property": "electric field gradients and quadrupole couplings", "method": {"name": "r²SCAN", "program": "dft", "known_error": "In our tests on 74 crystals, 83 quadrupole couplings of various elements lay typically 10% from the measured ones, and within 25% four times in five, though small ones can be far off."}, "notes": ["The gradients are for atoms at rest. Vzz is the tensor's principal value of largest size. A coupling is the size of eQVzz/h, for the isotope's tabulated quadrupole moment Q (Stone, IAEA, INDC(NDS)-0833, 2021). A site's number counts its element's sites in the structure's order."], "caution": "Some of these results are doubtful; see the notes after them.", "values": {"sites": {"Pd1": {"Vzz_1e21_V_per_m2": null}, "Pd2": {"Vzz_1e21_V_per_m2": null}, "Pd3": {"Vzz_1e21_V_per_m2": null}, "Pd4": {"Vzz_1e21_V_per_m2": null}, "Pd5": {"Vzz_1e21_V_per_m2": null}, "Zn": {"Vzz_1e21_V_per_m2": 4.72, "asymmetry": 0.15, "isotope": "67Zn", "quadrupole_coupling_size_MHz": 13.9, "highest_NQR_line_MHz": 4.16}, "As": {"Vzz_1e21_V_per_m2": -4.3, "asymmetry": 0.8, "Vzz_axis": "at 37° to its shortest bond (to Pd)", "isotope": "75As", "quadrupole_coupling_size_MHz": 32.3, "highest_NQR_line_MHz": 17.8}}}, "structure": {"cell": {"a": 6.988, "b": 12.698, "c": 4.691, "beta": 126.24}, "sites": [["Pd", "2a", 0, 0, 0], ["Pd", "2a", 0.2308, 0, 0.7143], ["Pd", "4b", 0.1061, 0.3845, 0.7736], ["Pd", "4b", 0.3854, 0.1941, 0.07], ["Pd", "4b", 0.3965, 0.3322, 0.5457], ["Zn", "2a", 0.6357, 0, 0.3062], ["As", "4b", 0.1756, 0.1607, 0.3593]], "relaxed_in": "r²SCAN", "starting_structure": "a calculated one from the Alexandria database"}, "ground_state": {"method": "r²SCAN", "program": "dft", "energy_above_hull_meV_per_atom": 47, "magnetic_order": "none"}, "notes_on_the_results": {"notes": ["In 10²¹ V/m², Vzz comes out as −3.7 (asymmetry 0.54) at Pd1, +2.72 (asymmetry 0.68) at Pd2, +5.36 (asymmetry 0.42) at Pd3, +4.69 (asymmetry 0.71) at Pd4 and +3.68 (asymmetry 0.33) at Pd5. That isn't given as a value, since it's what is left of large parts that cancel, on which our codes have disagreed.", "By Löwdin's projections, As's p orbital along the axis of Vzz holds 1.17 electrons, and the two across it 1.14 each on average. These counts move charge from anions to cations, so they compare only between sites with like neighbours, and to about 0.03 electron. In our tests an imbalance of under 0.2 electron followed the gradient poorly.", "At Zn, a coarser mesh of k-points may change the gradient by up to a quarter, or by 0.04 × 10²¹ V/m² where it is small."]}, "run_times": {"this_property": ["r²SCAN single point with electric field gradients, 2 runs (11 atoms): 25 s (528 k-points) and 52 s (1,188 k-points) on 16 vCPUs (AMD EPYC).", "r²SCAN single point (11 atoms, 528 k-points): 36 s on 16 vCPUs (AMD EPYC).", "Together these used 30 vCPU-minutes."]}}